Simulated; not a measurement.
{"material": "amorphous Ga₆₁Sn₂₉Ge₁₀ oxide", "family": "amorphous oxide semiconductors", "design": {"base": "Ga", "second": "Sn", "second_percent": 29, "third": "Ge", "third_percent": 10, "fourth": null, "fourth_percent": 0}, "nominal_atomic_percent": {"Ga": 22.63, "Ge": 3.71, "O": 62.89, "Sn": 10.76}, "method": "One cell of this glass, which learned potentials quenched from the melt and DFT then relaxed. One cell's values scatter about the glass's. Springs kept the hot anions from pairing. So fast a quench leaves more disorder than a real glass has, and the composition may really crystallise or unmix. VASP then calculated the cells in r²SCAN+rVV10 at one k-point, without spin. A cell counts as relaxed if no force is over 0.15 eV/Å. A learned potential proposes how the ions follow a strain or a field, and directions in which it slides are pinned. That can leave one cell's modulus a fifth too high. The moduli are Voigt's averages, an upper bound. Neighbours are counted within 1.32 times the cation's usual distance to its three nearest anions, and their means are over the cations. The mean bond length averages each kind of bond's median. The formation energy is from the elements' crystals and molecules, whose runs had their own cutoff and k-meshes, with no correction. The electrons' responses are plain r²SCAN's. The spectrum is of independent electrons on a finer mesh, with the empty bands raised by HSE06's shift. Tauc's line is fitted where α is 30,000 to 200,000 per cm, and no gap is given where it ends well below the cells' lowest transitions. The index is at 633 nm, from ε∞ in a finite field, with that spectrum's dispersion.", "check_against_measurements": {"summary": "Against measurements on dense films and bulk glasses of oxides and oxynitrides, this method's mean error, and its root-mean-square error in a change, were: density 1% low and 5% (45 cases); Young's modulus 18% low and 21% (29 cases); index 1% high and 3% (34 cases); dielectric constant κ 3% low and 37% (76 cases); Tauc gap 13% low and 23% (31 cases, and 1 with no value). Over amorphous materials of all sorts, they were 1% high and 2% for 50 bond lengths, and 1% high and 13% for 53 coordination numbers. No formation energy or thermal conductivity was compared.", "properties": {"density": {"bar": "met", "least_change_taken_as_resolved": "12%"}, "Young's modulus": {"bar": "missed, with an error in a change of 21% (23% among films), against a bar of 11% and 64% for predicting no change", "least_change_taken_as_resolved": "26%"}, "refractive index": {"bar": "missed, with an error in a change of 4.1% among films, against a bar of 3.5% and 19% for predicting no change", "least_change_taken_as_resolved": "7%"}, "dielectric constant κ": {"bar": "missed, with an error in a change of 37% (45% among films), against a bar of 15% and 90% for predicting no change", "least_change_taken_as_resolved": "57%"}, "mean bond length": {"bar": "missed, with an error in a change of 2.7% among films, against a bar of 2% and 22% for predicting no change", "least_change_taken_as_resolved": "4%"}, "mean coordination number": {"bar": "missed, with an error in a change of 13% (15% among films), against a bar of 10% and 69% for predicting no change", "least_change_taken_as_resolved": "17%"}}}, "atoms_in_the_cell": {"Ga": 22, "Ge": 4, "O": 61, "Sn": 10}, "density_g_per_cm3": 5.676, "youngs_modulus_gpa": 121.624, "mean_coordination": 5.111, "mean_bond_length_angstrom": 1.953, "formation_energy_ev_per_atom": -1.88, "static_dielectric_constant": 11.843, "refractive_index": 1.945, "bulk_modulus_gpa": 98.575, "shear_modulus_gpa": 46.982, "electronic_dielectric_constant": 3.655, "hse06_gap_between_levels_at_gamma_ev": 2.965, "failures": [], "structure_from_the_learned_potential": {"cubic_cell_side_angstrom": 10.545, "positions_angstrom": {"Ga": [[4.283, 7.676, 5.56], [8.729, 6.923, 0.634], [3.308, 5.811, 7.416], [5.977, 7.31, 2.804], [1.712, 8.859, 7.224], [8.465, 5.304, 3.588], [0.879, 5.661, 2.151], [3.68, 5.091, 0.212], [4.717, 2.892, 6.132], [9.318, 1.395, 10.524], [4.124, 4.957, 3.613], [0.149, 6.934, 4.648], [9.733, 4.142, 6.315], [6.076, 1.228, 10.251], [1.263, 6.781, 9.895], [1.35, 2.723, 0.922], [6.496, 4.602, 1.017], [9.478, 4.289, 9.433], [1.553, 1.563, 6.457], [0.166, 9.502, 0.054], [7.875, 9.518, 9.074], [5.346, 8.97, 0.078]], "Ge": [[9.542, 9.972, 6.225], [3.914, 0.52, 2.071], [3.17, 2.692, 8.696], [7.522, 2.254, 2.347]], "O": [[0.607, 0.594, 0.812], [9.503, 10.392, 9.501], [2.777, 9.809, 2.739], [7.664, 6.174, 7.323], [7.954, 5.093, 10.173], [10.301, 2.992, 10.446], [0.117, 2.345, 2.651], [1.833, 1.466, 4.508], [8.948, 3.527, 7.829], [4.49, 0.103, 0.47], [10.51, 8.288, 5.958], [6.252, 3.557, 7.173], [6.786, 6.169, 4.127], [2.668, 1.713, 1.937], [10.314, 5.886, 6.175], [5.528, 7.957, 9.12], [8.499, 1.038, 1.581], [8.634, 8.95, 7.415], [8.28, 4.275, 5.164], [3.242, 9.551, 7.969], [1.676, 1.939, 8.313], [6.177, 2.538, 1.137], [8.276, 9.731, 4.914], [0.011, 9.673, 3.589], [6.868, 9.993, 0.057], [2.673, 4.625, 4.616], [0.63, 8.141, 8.61], [10.404, 5.003, 3.634], [1.843, 4.108, 2.089], [2.63, 7.322, 6.396], [4.27, 7.013, 3.791], [10.392, 6.125, 0.72], [7.849, 4.043, 2.292], [6.744, 9.051, 3.03], [7.089, 6.56, 1.458], [1.433, 7.089, 3.291], [4.772, 4.938, 1.895], [1.604, 8.436, 0.407], [5.005, 6.276, 6.642], [7.697, 1.982, 9.543], [5.984, 1.285, 6.077], [3.562, 3.951, 7.435], [5.265, 3.999, 4.758], [7.452, 1.671, 3.945], [9.039, 1.093, 6.612], [0.605, 3.134, 5.895], [9.318, 8.661, 1.143], [9.159, 7.132, 3.55], [5.403, 5.034, 9.985], [2.84, 3.443, 10.282], [2.463, 6.233, 1.023], [8.29, 7.598, 9.463], [10.491, 5.691, 8.797], [3.511, 1.527, 6.462], [2.842, 6.063, 9.15], [4.996, 0.866, 3.33], [5.118, 9.325, 5.656], [0.766, 10.412, 6.615], [4.688, 1.711, 8.869], [6.579, 0.083, 8.156], [4.697, 7.986, 1.471]], "Sn": [[6.398, 0.036, 4.483], [4.715, 0.08, 7.312], [1.244, 3.396, 3.982], [8.786, 9.054, 3.03], [1.049, 0.582, 2.866], [9.602, 7.149, 7.626], [6.637, 6.332, 9.048], [6.589, 5.133, 5.881], [2.767, 7.94, 2.055], [7.53, 1.975, 7.508]]}}, "structure_relaxed_by_dft": {"cubic_cell_side_angstrom": 10.527, "positions_angstrom": {"Ga": [[4.269, 7.664, 5.548], [8.719, 6.901, 0.635], [3.277, 5.785, 7.376], [5.964, 7.301, 2.797], [1.693, 8.85, 7.206], [8.455, 5.313, 3.575], [0.884, 5.652, 2.156], [3.68, 5.085, 0.209], [4.71, 2.875, 6.124], [9.323, 1.377, 10.525], [4.098, 4.947, 3.604], [0.144, 6.942, 4.635], [9.706, 4.135, 6.305], [6.068, 1.214, 10.249], [1.267, 6.764, 9.878], [1.358, 2.731, 0.923], [6.491, 4.576, 1.008], [9.472, 4.285, 9.427], [1.55, 1.563, 6.453], [0.198, 9.473, 10.508], [7.861, 9.486, 9.06], [5.334, 8.948, 0.068]], "Ge": [[9.517, 9.964, 6.2], [3.915, 0.524, 2.08], [3.161, 2.681, 8.692], [7.536, 2.249, 2.361]], "O": [[0.599, 0.587, 0.796], [9.485, 10.383, 9.45], [2.775, 9.793, 2.742], [7.643, 6.16, 7.296], [7.935, 5.075, 10.152], [10.289, 2.996, 10.447], [0.106, 2.351, 2.65], [1.831, 1.462, 4.494], [8.932, 3.518, 7.825], [4.482, 0.104, 0.47], [10.5, 8.289, 5.951], [6.238, 3.562, 7.173], [6.776, 6.171, 4.124], [2.664, 1.708, 1.923], [10.26, 5.89, 6.157], [5.537, 7.947, 9.079], [8.493, 0.992, 1.609], [8.595, 8.931, 7.381], [8.258, 4.259, 5.146], [3.237, 9.515, 7.964], [1.659, 1.932, 8.318], [6.178, 2.526, 1.156], [8.257, 9.702, 4.887], [10.527, 9.671, 3.59], [6.872, 9.956, 0.084], [2.661, 4.628, 4.648], [0.603, 8.16, 8.625], [10.385, 5.003, 3.642], [1.87, 4.1, 2.12], [2.603, 7.311, 6.374], [4.252, 7.0, 3.775], [10.38, 6.086, 0.709], [7.864, 4.036, 2.282], [6.715, 9.052, 3.005], [7.073, 6.542, 1.454], [1.434, 7.093, 3.289], [4.769, 4.918, 1.888], [1.643, 8.425, 0.401], [4.989, 6.258, 6.623], [7.69, 1.982, 9.551], [5.979, 1.283, 6.079], [3.547, 3.929, 7.419], [5.25, 3.984, 4.742], [7.452, 1.676, 3.964], [8.999, 1.102, 6.578], [0.615, 3.139, 5.903], [9.333, 8.64, 1.109], [9.14, 7.148, 3.511], [5.391, 5.008, 9.948], [2.828, 3.445, 10.272], [2.462, 6.214, 1.033], [8.277, 7.57, 9.435], [10.484, 5.686, 8.765], [3.501, 1.499, 6.45], [2.842, 6.054, 9.124], [4.987, 0.876, 3.348], [5.109, 9.31, 5.645], [0.75, 10.411, 6.62], [4.681, 1.708, 8.865], [6.557, 0.084, 8.175], [4.685, 7.957, 1.454]], "Sn": [[6.395, 0.04, 4.486], [4.709, 0.07, 7.311], [1.238, 3.393, 3.99], [8.762, 9.079, 2.974], [1.043, 0.585, 2.85], [9.568, 7.144, 7.612], [6.618, 6.303, 9.015], [6.573, 5.118, 5.859], [2.77, 7.926, 2.056], [7.517, 1.979, 7.518]]}}, "run_times": ["melt and quench on the learned potential PET-MAD-S 1.6 (with VASP's single points, to correct its pressure), 6 runs (97 to 102 atoms): 2,417 to 4,539 s each on 16 vCPUs (AMD EPYC, Intel Xeon).", "r²SCAN+rVV10 relaxation in VASP, 6 runs (97 to 102 atoms): 725 to 2,841 s each on 16 vCPUs (AMD EPYC).", "r²SCAN response to a field in VASP, 4 runs (97 to 102 atoms): 2,376 to 3,998 s each on 16 vCPUs (AMD EPYC).", "r²SCAN+rVV10 force constants in VASP, 4 runs (97 to 102 atoms): 1,511 to 3,268 s each on 16 vCPUs (AMD EPYC).", "r²SCAN+rVV10 elastic constants in VASP, 6 runs (97 to 102 atoms): 1,911 to 3,007 s each on 16 vCPUs (AMD EPYC).", "HSE06 levels in VASP, 4 runs (97 to 102 atoms): 265 to 453 s each on 16 vCPUs (AMD EPYC, Intel Xeon).", "r²SCAN optical spectrum in VASP, 4 runs (97 to 102 atoms): 1,542 to 2,982 s each on 16 vCPUs (AMD EPYC)."]}